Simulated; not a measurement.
{"fragment": "CH3CHOH", "formula": "C2H5O", "covered_by": "C6H6*, 3 in the cell, or 1.7 a nm²", "abbreviations": {"C6H6": "benzene, C6H6"}, "face": "Mo(110)", "about": "Part of a network of reactions for the thermal atomic layer deposition of Mo on itself. The slab was cut from the crystal at rev-vdW-DF2's lattice (a = 3.149 Å), and is 6.7 Å thick, with its lowest 50% of atoms held. In rev-vdW-DF2's tests of this slab with Cl, CO and an adatom, a finer k-mesh than the energies' moved an energy of adsorption by up to 0.03 eV (1.5%), a wider cell (where the site was the same) by 0.02 eV (0.8%), and more held layers by 0.02 eV (0.9%), where the percentages are of those energies' mean size. ", "method": "Plane-wave PAW DFT in our DFT code. rev-vdW-DF2 made the structures and vibrations, from starts that learned potentials proposed, and r²SCAN+rVV10, optB88-vdW and RPBE are single points on those structures. optB88-vdW is close kin to rev-vdW-DF2, so their agreement shows little. RPBE has no dispersion, so it binds large fragments too weakly, to the slab and to each other. A star marks what is adsorbed. Energies are electronic, with no zero-point energy unless they say so. PET-MAD ran with D3 dispersion. The slab is Mo100, with its lowest 50 atoms held, in a cell of 1.75 nm² by 22.5 Å, with a dipole correction. Its k-mesh is 2×2 shifted for structures and 3×3 for energies, which are extrapolated from a Gaussian smearing of 0.2 eV. Each energy had a search for lower electronic states. rev-vdW-DF2's also tested for a magnet, and the other methods have spin only where it found one. In a bond or a structure the slab's atoms are marked (s) and the layer's (l), and z is from the slab's highest atom under the layer alone. Atoms count as bonded within 1.22 times the sum of their covalent radii plus 0.1 Å, and hollows of different stacking aren't told apart. Wavenumbers are with the slab held still, so by the reduced mass the stretch of a bond to one of its atoms is too low, by up to about half where that atom is much the lighter. The layer is held still too, so the stretch of a heavy atom's bond to one of its light atoms can be several times too low. The layer's copies are spectators, and whatever the equation names is added to them. Every structure has that same count, which stay whole on the slab but are arranged anew, and its energy is taken against the layer alone, as its own search arranged it, which needn't be the lowest way. What is added can squeeze the spectators into the rest of a small cell, which can cost more than on a wide face at this coverage. Only a metal atom that is added, bare or in a complex, may bond to spectators, and not if one of its ligands is their like. Any other bond to one counts as another species, and so as another step. Whether such a layer would form, or last at a process's temperature, isn't tested here.", "the_layer_alone_in_rev-vdW-DF2": {"copies_by_their_bonds": {"C to 1 Mo (×3); C to 2 Mo (×2); C to 3 Mo": 3}}, "known_errors": ["Against 9 binding energies of H, O and small molecules on Ru, Rh and Ir, derived from measurements, the mean absolute error was 0.33 eV (29% of the mean size) in rev-vdW-DF2, 0.49 (43%) in r²SCAN+rVV10, 0.33 (29%) in optB88-vdW and 0.29 (25%) in RPBE. In rev-vdW-DF2, all of them were too strong. RPBE's error is mostly that of NH₃ and two alkanes, which it binds too weakly or not at all. In rev-vdW-DF2, 7 differences between them of over 0.2 eV (0.61 on average) were 25% off, and 100% had the right sign. So rev-vdW-DF2 missed our pass mark (0.2 eV and 25%, with differences under 50% off and 85% right in sign). Trends between faces are barely tested. No measured case had a halogen, a precursor or a large ligand, or was on Mo or a compound.", "That check is of clean faces. Among spectators only two values were checked, water's binding among O on Ru and CO's barrier to burning among O on Rh (with 0.44 of a layer, against the measured 0.5), and the mean absolute error was 0.18 eV (20% of the mean size) in rev-vdW-DF2, 0.33 (37%) in r²SCAN+rVV10, 0.18 (21%) in optB88-vdW and 0.27 (30%) in RPBE. These are too few for a pass.", "A lower arrangement may exist. A fragment that is no step's reactant has seldom had such a start.", "Of 161 random states and tops on covered faces, a search twice as long from another seed found one lower by over 0.1 eV for 29 (18%), by 1.12 eV at most, and only a higher one for 25. It found one for 1 of the 2 that had none.", "In 14 random cases with no spin in the narrower cells, VASP's r²SCAN+rVV10 gave the saddles' heights over their two ends within 0.008 eV of this program's on average (1.0% of their mean size), and 0.04 eV at worst."], "search": "The learned potential PET-MAD relaxed 73 starts, and then 48 changes to the lowest. Some were set aside, as it bonded to a spectator (7 starts); a spectator broke up (5 starts); it broke up (1 start). Another learned potential relaxed the lowest again. DFT relaxed 4 of the proposed structures.", "reaction": "2 CH4(g) + H2O(g) → CH3CHOH* + 2.5 H2(g)", "its_energy_eV": {"covered": {"rev-vdW-DF2": 1.25, "r²SCAN+rVV10": 1.32, "optB88-vdW": 1.25, "RPBE": 2.64, "range": "1.39 eV, 86% of their mean size (0.07 eV without RPBE)", "signs": "agree"}, "clean": {"rev-vdW-DF2": 0.98, "r²SCAN+rVV10": 1.03, "optB88-vdW": 0.97, "RPBE": 2.14}}, "rise_from_the_clean_face_eV": {"rev-vdW-DF2": 0.26, "r²SCAN+rVV10": 0.28, "optB88-vdW": 0.28, "RPBE": 0.5, "range": "0.24 eV, 73% of their mean size (0.02 eV without RPBE)", "signs": "agree"}, "in_rev-vdW-DF2": {"bonded": "C to 1 Mo; H to 1 Mo; C to 2 Mo; O to 1 Mo", "bonded_on_the_clean_face": "C to 2 Mo; H to 1 Mo; O to 1 Mo", "bonds_to_the_slab_Å": {"C1–Mo(s)": [2.58], "H2–Mo(s)": [2.11], "C5–Mo(s)": [2.34, 2.4], "O7–Mo(s)": [2.26]}, "own_bonds_Å": {"C1–H2": 1.15, "C1–H3": 1.1, "C1–H4": 1.1, "C1–C5": 1.52, "C5–H6": 1.12, "C5–O7": 1.5, "O7–H8": 0.98}, "bader_charge_e": -0.53, "bader_charges_e": {"C1": -0.04, "H2": -0.04, "H3": 0.02, "H4": 0.04, "C5": -0.02, "H6": 0.01, "O7": -1.05, "H8": 0.54}, "work_function_eV": {"the_layer_alone": 3.73, "with_it": 3.48}, "wavenumbers_cm-1": "118 125 143 222 261 295 336 403 469 692 870 966 997 1068 1155 1224 1309 1361 1503 2428 2767 2932 3013 3486", "to_the_nearest_spectators_Å": ["H6–H(l) 2.30", "H3–H(l) 2.32", "O7–H(l) 2.73"], "structure_Å": "C1 0.00 0.00 2.54; H2 -0.98 0.01 1.95; H3 0.14 -1.03 2.91; H4 -0.22 0.68 3.38; C5 1.22 0.48 1.77; H6 2.12 -0.04 2.17; O7 1.39 1.95 2.07; H8 2.31 2.09 2.36; Mo(s) -0.26 -0.05 -0.03; Mo(s) 2.42 -0.12 -0.14; Mo(s) 1.51 2.52 -0.11; H(l) 4.38 -0.01 2.64; H(l) -0.36 -3.25 2.50; H(l) 1.25 4.62 2.64"}, "notes": ["Some of the clean face's values are from a cell of another width."], "run_times": ["a search for a fragment's layers with the learned potential PET-MAD (172 atoms): 2,164 s on 16 vCPUs (Intel Xeon).", "anneals by molecular dynamics, and relaxations with a learned potential, and not DFT (136 atoms): 90 s on one shared H100.", "relaxations with a learned potential, and not DFT, 2 runs (136 to 144 atoms): 2 to 3 s each on one shared H100.", "rev-vdW-DF2 relaxation of a slab in our DFT code, 8 runs (136 to 144 atoms): 226 to 603 s each on 16 vCPUs (AMD EPYC, Intel Xeon).", "rev-vdW-DF2 single point on a slab in our DFT code, with a search for lower electronic states, 5 runs (136 to 144 atoms): 117 to 1,660 s each on 16 vCPUs (AMD EPYC, Intel Xeon).", "a search for a fragment's poses with the learned potential PET-MAD (108 atoms): 820 s on 16 vCPUs (Intel Xeon).", "a search for a fragment's poses among spectators with the learned potential PET-MAD (144 atoms): 1,155 s on 16 vCPUs (Intel Xeon).", "r²SCAN+rVV10 single point on a slab in our DFT code, with a search for lower electronic states, 2 runs (136 to 144 atoms): 258 to 359 s each on 16 vCPUs (AMD EPYC).", "optB88-vdW single point on a slab in our DFT code, with a search for lower electronic states, 2 runs (136 to 144 atoms): 239 to 295 s each on 16 vCPUs (Intel Xeon).", "RPBE single point on a slab in our DFT code, with a search for lower electronic states, 2 runs (136 to 144 atoms): 91 to 150 s each on 16 vCPUs (AMD EPYC, Intel Xeon).", "rev-vdW-DF2 force constants of an adsorbate by finite differences in our DFT code, 2 runs (144 atoms): 1,638 to 1,654 s each on 16 vCPUs (AMD EPYC, Intel Xeon)."]}